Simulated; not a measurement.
{"formula": "YNpBr6", "space_group": "C2", "property": "band gap", "method": {"name": "HSE06, without phonons or spin–orbit coupling", "program": "dft", "known_error": "We have no test on such magnets, and in our tests on four magnetic dioxides of actinides HSE06 missed the measured gap by 0.3 eV on average."}, "notes": ["The least direct gap is taken within one spin.", "Spin–orbit coupling, which is left out, splits a partly filled f shell, and may change this gap markedly.", "Coordinates of k are in the reciprocal axes of the conventional cell.", "The remaining notes are on the crystal's structure and ground state.", "A partly filled 5f shell has several states in r²SCAN, and a calculation can end in one that is up to 0.1 eV per atom above the lowest, with another gap and another ranking of the magnetic orders.", "The ground state's moments on neptunium are the spins alone, without the orbital moments that spin–orbit coupling brings. The real moments on neptunium, and their order, may be quite different, or they may vanish.", "r²SCAN puts the filled 5f levels of neptunium too high and the empty ones too low, so the real gap may be much wider than r²SCAN's, as it was by 1.5 to 2 eV in our tests of three dioxides.", "r²SCAN+rVV10 can choose the wrong magnetic order, or give one to a crystal that really has none."], "caution": "The crystal's structure or ground state is in some doubt; see the notes after the results.", "structure": {"cell": {"a": 7.316, "b": 12.401, "c": 6.77, "beta": 110.78}, "sites": [["Y", "2a", 0, 0, 0], ["Np", "2a", 0, 0.3357, 0], ["Br", "4c", 0.2324, 0.163, 0.2552], ["Br", "4c", 0.2315, 0.9969, 0.7495], ["Br", "4c", 0.2504, 0.3426, 0.7506]], "relaxed_in": "r²SCAN+rVV10", "starting_structure": "a calculated one from the Open Quantum Materials Database"}, "values": {"band_gap_eV": 3.34, "gap_type": "indirect", "valence_top_at": "Γ", "conduction_bottom_at": "zone-boundary point k = (0, 1, 0)", "least_direct_gap_eV": 3.4, "least_direct_gap_at": "zone-boundary point k = (0, 1, 0)", "band_gap_with_spin_orbit_eV": null}, "ground_state": {"method": "r²SCAN+rVV10", "program": "dft", "energy_above_hull_meV_per_atom": 47, "band_gap_eV": 1.82, "band_gap_with_spin_orbit_eV": 1.65, "magnetic_order": "ferromagnetic", "kind_of_order_is_decided_in_this_method": false}, "notes_on_the_results": {"notes": ["Both edges belong to the majority spin.", "HSE06 with spin–orbit coupling isn't set up here for magnets. The change that the coupling makes in r²SCAN+rVV10 would leave a gap of 3.17 eV, but what it does to this partly filled shell there needn't hold in HSE06.", "The remaining notes are on the crystal's structure and ground state.", "The magnetic order is undecided, since the lowest states are too close to rank with confidence."]}, "run_times": {"this_property": ["HSE06 single point with band energies, 2 runs (8 atoms, 3×3×3 k-mesh, bands at 7 k-points, spin-polarised): 2.9 to 3.3 min each on 16 vCPUs (Intel Xeon).", "PBEsol+U single point, 2 runs (8 atoms, 12 k-points, spin-polarised): 9 to 15 s each on 4 vCPUs (Intel Xeon).", "PBEsol+U search for the lowest filling of the orbitals (8 atoms, 12 k-points, spin-polarised, light settings): 23 s on 4 vCPUs (Intel Xeon).", "Together these used 1.7 vCPU-hours."]}}